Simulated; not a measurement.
{"material": "amorphous SiO₂/largely crystalline HfO₂ with an oxide layer of 75% Be and 25% Ce", "family": "dipole layers between amorphous silica and largely crystalline hafnia", "design": {"dopant": "Be", "codopant": "Ce", "share": 25}, "added_cations_1e14_per_cm2": {"Be": 5.44, "Ce": 1.81}, "method": "Learned potentials made this structure. NEP89 quenched the two films, and PET-MAD relaxed them, and then, with every mass set to 25 u, melted the middle of the stack at 5000 K, held it at 3200 K for 4.5 ps, cooled it to 1400 K in 9 ps and then to 100 K, and relaxed it. r²SCAN at 500 eV (PAW, Γ point, dipole correction) then relaxed it for up to 12 steps, towards 0.12 eV/Å. Atoms tagged 0 stayed where the potentials put them, and those tagged 2 moved as one body. The undoped stacks' and crystalline oxides' values were calculated beforehand in the DFT code, with the same PAW files. A threshold shift is the vacuum step of a blank, which is the same stack with a layer of HfO₂, less this stack's.", "check_against_measurements": "This method missed its check: for six elements, differences between mean shifts were 0.32 V off, where 0.25 was allowed and predicting no change gives 0.44. That supports a large change's direction, and not its size. The other quantities are unchecked. No measured shift was compared for Be. No measured shift was compared for Ce.", "limits": "There is no silicon channel, gate metal or fixed charge, and the layer was put at the interface by hand. The potentials have no explicit long-range electrostatics. PET-MAD's energies favour large dipoles more than r²SCAN's do, so it probably exaggerates differences between layers. The slab's free faces can set its gap. The melt's height is fixed by an assumed volume for each oxide, which the added thickness mostly repeats.", "note": "This is one small glass. Its step scatters from glass to glass by 0.6 to 1.2 V, depending on the layer, so only the mean of many is a prediction. A state's shares are as the DFT code divides it among the atoms, and another division would give other shares.", "zero_of_the_shifts": "The blank only adds HfO₂ to HfO₂, which should shift nothing, yet its vacuum step lies 0.26 ± 0.05 V from that of the stack with no layer, for an unknown cause. So the zero of these shifts is unsure by about that much, and those from the blank were mostly more negative than the measured ones. This layer's mean shift is negative from the blank and positive from the stack with no layer, so the calculation doesn't show which way it moves a threshold.", "threshold_shift_of_all_cells_V": {"mean": -0.1, "standard_error": 0.067, "cells": 124, "mean_from_the_stack_with_no_layer": 0.153}, "r2SCAN": {"vacuum_step_hafnia_less_silica_eV": -1.662, "slab_gap_eV": 1.443, "highest_filled_state_shares": {"Si": 0.0, "O": 0.95, "Hf": 0.05, "Be": 0.0, "Ce": 0.0}, "lowest_empty_state_shares": {"Si": 0.0, "O": 0.04, "Hf": 0.0, "Be": 0.0, "Ce": 0.96}, "threshold_shift_V": -0.032, "largest_force_left_eV_per_angstrom": 0.088, "dopants": {"Be": {"effective_coordination_number": 3.04, "oxygen_bond_angstrom": 1.559, "share_of_its_oxygens_on_Si": 0.44, "share_of_its_oxygens_on_Hf": 0.75}, "Ce": {"effective_coordination_number": 5.25, "oxygen_bond_angstrom": 2.251, "share_of_its_oxygens_on_Si": 0.5, "share_of_its_oxygens_on_Hf": 0.6}}, "Si_O_Si_bridges": 38, "oxygens_on_one_Si": 20, "O_O_bonds": 0}, "structure_from_the_learned_potentials": {"cell_angstrom": [10.5, 10.5, 28.0], "elements": "Si O O O O O Si O O O O O Si Si O Si O O O Si O O O Si O Si Si Si O O Si Si O Si Si Si O O O Si Si O Si O O Si O O O O O Si O Si O O O O Si O Si O Si O O O O O O O O O O O O O O O Hf Hf O O O O O Hf Hf Hf Hf O O O O O O O Hf O Hf Hf O Hf O Hf Hf O O O O O Hf O O O O O O Hf O O O Hf O O Hf Hf O Hf O O Hf O Hf Hf O Hf O O O O O O Hf Hf Be O O O Ce O Be Be Be O O O O O Be O Ce Be", "tags": "110111110011111110000100100001110110001000001000001010101010001011100111111222121221212111212211212222212221112112122112121111122212212211122211111111111111111111", "positions_angstrom": [[9.388, 1.407, 11.494], [8.158, 2.499, 11.557], [5.498, 1.942, 7.708], [2.304, 6.324, 13.055], [2.157, 9.948, 16.98], [3.573, 7.645, 9.963], [2.434, 6.69, 9.351], [4.67, 1.594, 14.811], [8.62, 5.064, 6.608], [3.021, 6.167, 7.914], [10.396, 1.744, 12.711], [7.674, 5.114, 11.861], [5.115, 7.705, 10.385], [5.652, 0.426, 15.442], [1.349, 3.966, 12.469], [1.682, 6.996, 14.468], [5.838, 6.242, 10.307], [2.45, 4.68, 5.705], [6.457, 4.384, 7.937], [3.416, 8.642, 6.169], [3.221, 0.674, 7.348], [8.198, 5.807, 9.207], [1.993, 8.897, 6.965], [6.089, 3.212, 6.886], [0.672, 2.91, 14.915], [8.752, 9.887, 7.23], [2.376, 6.126, 6.4], [6.188, 8.374, 7.72], [5.011, 3.895, 5.882], [3.852, 1.43, 9.796], [0.236, 3.149, 13.424], [4.392, 1.75, 11.323], [9.232, 0.253, 5.931], [7.432, 6.171, 10.581], [7.892, 3.657, 12.62], [0.744, 7.982, 7.492], [3.233, 3.182, 7.701], [9.786, 8.64, 7.403], [1.087, 7.546, 9.023], [7.53, 5.58, 7.724], [8.826, 3.444, 6.509], [0.48, 1.343, 7.548], [0.002, 1.269, 5.989], [3.533, 9.895, 5.139], [2.083, 5.563, 10.466], [3.462, 3.5, 6.101], [7.404, 2.807, 6.038], [4.726, 8.61, 7.102], [8.807, 0.345, 8.55], [3.287, 2.171, 5.195], [2.192, 8.46, 14.692], [3.953, 1.818, 8.25], [5.63, 0.768, 11.672], [2.821, 0.724, 5.742], [9.337, 4.067, 13.348], [9.991, 2.781, 5.582], [5.269, 8.322, 11.847], [9.069, 2.975, 8.051], [1.371, 5.532, 11.918], [6.768, 6.92, 7.302], [9.789, 1.638, 8.608], [0.836, 6.633, 6.561], [2.287, 8.846, 18.152], [7.237, 9.408, 7.056], [3.205, 1.583, 12.518], [10.231, 1.747, 10.141], [7.766, 8.082, 13.81], [3.229, 7.18, 5.488], [1.272, 0.677, 5.228], [8.027, 7.451, 11.364], [4.448, 3.35, 11.506], [6.017, 8.601, 9.323], [6.746, 3.441, 13.671], [8.18, 5.975, 15.182], [9.257, 3.626, 17.289], [10.139, 5.326, 22.812], [2.082, 5.331, 22.851], [7.65, 3.583, 21.043], [1.254, 1.705, 16.436], [0.934, 0.076, 22.432], [3.576, 3.829, 14.034], [10.176, 3.575, 20.855], [2.083, 8.825, 22.851], [0.03, 6.868, 14.476], [4.884, 5.337, 22.793], [9.93, 0.088, 18.689], [3.514, 8.83, 21.317], [0.128, 3.469, 18.778], [2.665, 5.324, 17.45], [6.244, 8.88, 19.149], [4.885, 1.837, 22.795], [8.994, 8.634, 19.168], [10.176, 7.077, 20.855], [4.925, 7.082, 20.835], [0.961, 1.567, 18.576], [9.04, 1.881, 19.223], [8.767, 5.333, 21.339], [1.14, 5.285, 18.943], [8.766, 1.833, 21.339], [0.934, 7.078, 22.434], [7.652, 7.085, 21.044], [6.175, 0.085, 22.427], [4.884, 8.835, 22.791], [5.462, 0.263, 18.786], [0.936, 3.577, 22.434], [2.396, 0.077, 21.033], [4.924, 3.58, 20.838], [9.911, 0.916, 16.708], [1.606, 3.565, 17.256], [6.486, 2.003, 18.546], [6.176, 3.584, 22.426], [9.068, 5.408, 19.225], [7.128, 7.381, 17.387], [7.324, 5.335, 22.856], [4.054, 1.825, 19.169], [2.398, 3.58, 21.036], [10.139, 8.834, 22.811], [8.842, 6.536, 13.102], [6.415, 5.275, 18.786], [2.086, 1.827, 22.851], [3.636, 8.876, 19.07], [6.176, 7.085, 22.423], [3.857, 5.341, 19.143], [7.863, 10.41, 17.899], [5.401, 7.068, 18.729], [8.01, 5.33, 17.455], [0.91, 9.05, 19.017], [3.516, 1.83, 21.319], [7.327, 1.836, 22.861], [7.648, 0.087, 21.045], [5.156, 3.569, 18.636], [7.324, 8.836, 22.857], [3.514, 5.332, 21.319], [8.02, 1.919, 17.165], [2.396, 7.08, 21.032], [8.766, 8.836, 21.338], [9.72, 6.614, 17.087], [4.197, 3.948, 16.899], [5.071, 10.429, 16.87], [4.923, 0.083, 20.838], [10.144, 1.827, 22.808], [10.174, 0.074, 20.852], [0.07, 7.033, 18.827], [5.375, 3.61, 15.086], [3.495, 5.336, 14.324], [7.036, 1.254, 15.558], [6.78, 3.769, 16.672], [8.758, 10.455, 11.657], [6.89, 9.612, 12.312], [10.437, 6.215, 11.913], [2.272, 9.748, 15.448], [9.546, 6.561, 15.627], [3.374, 3.254, 12.619], [1.914, 7.312, 17.689], [5.064, 5.676, 14.62], [4.526, 6.977, 16.968], [2.244, 0.694, 14.926], [5.715, 9.617, 14.487], [3.32, 1.265, 14.018], [2.398, 5.866, 15.416], [6.069, 7.443, 15.362], [7.627, 8.866, 18.348]]}, "structure_after_r2SCAN": {"cell_angstrom": [10.5, 10.5, 28.0], "elements": "Si O O O O O Si O O O O O Si Si O Si O O O Si O O O Si O Si Si Si O O Si Si O Si Si Si O O O Si Si O Si O O Si O O O O O Si O Si O O O O Si O Si O Si O O O O O O O O O O O O O O O Hf Hf O O O O O Hf Hf Hf Hf O O O O O O O Hf O Hf Hf O Hf O Hf Hf O O O O O Hf O O O O O O Hf O O O Hf O O Hf Hf O Hf O O Hf O Hf Hf O Hf O O O O O O Hf Hf Be O O O Ce O Be Be Be O O O O O Be O Ce Be", "tags": "110111110011111110000100100001110110001000001000001010101010001011100111111222121221212111212211212222212221112112122112121111122212212211122211111111111111111111", "positions_angstrom": [[9.618, 1.569, 11.538], [8.393, 2.665, 11.569], [5.498, 1.942, 7.708], [2.53, 6.667, 12.947], [2.551, 10.297, 16.896], [3.647, 7.754, 9.915], [2.506, 6.777, 9.329], [4.992, 1.951, 14.875], [8.62, 5.064, 6.608], [3.021, 6.167, 7.914], [10.655, 2.017, 12.694], [7.869, 5.286, 11.858], [5.164, 7.809, 10.424], [6.019, 0.771, 15.413], [1.478, 4.294, 12.531], [1.97, 7.314, 14.382], [5.894, 6.345, 10.429], [2.45, 4.68, 5.705], [6.457, 4.384, 7.937], [3.416, 8.642, 6.169], [3.221, 0.674, 7.348], [8.202, 5.854, 9.199], [1.993, 8.897, 6.965], [6.089, 3.212, 6.886], [0.882, 3.206, 14.927], [8.752, 9.887, 7.23], [2.376, 6.126, 6.4], [6.188, 8.374, 7.72], [5.011, 3.895, 5.882], [3.91, 1.5, 9.812], [0.442, 3.423, 13.433], [4.731, 1.889, 11.178], [9.232, 0.253, 5.931], [7.504, 6.296, 10.583], [8.103, 3.836, 12.6], [0.744, 7.982, 7.492], [3.233, 3.182, 7.701], [9.786, 8.64, 7.403], [1.123, 7.58, 9.024], [7.53, 5.58, 7.724], [8.826, 3.444, 6.509], [0.48, 1.343, 7.548], [0.002, 1.269, 5.989], [3.533, 9.895, 5.139], [2.24, 5.66, 10.466], [3.462, 3.5, 6.101], [7.404, 2.807, 6.038], [4.726, 8.61, 7.102], [8.807, 0.345, 8.55], [3.287, 2.171, 5.195], [2.443, 8.793, 14.622], [3.953, 1.818, 8.25], [5.959, 0.878, 11.419], [2.821, 0.724, 5.742], [9.509, 4.303, 13.363], [9.991, 2.781, 5.582], [5.352, 8.5, 11.851], [9.069, 2.975, 8.051], [1.555, 5.794, 11.917], [6.768, 6.92, 7.302], [9.789, 1.638, 8.608], [0.836, 6.633, 6.561], [2.677, 9.213, 18.087], [7.237, 9.408, 7.056], [3.707, 1.899, 12.506], [10.338, 1.781, 10.103], [7.985, 8.294, 13.746], [3.229, 7.18, 5.488], [1.272, 0.677, 5.228], [8.139, 7.598, 11.306], [5.0, 3.48, 11.277], [6.08, 8.633, 9.32], [6.96, 3.626, 13.646], [8.501, 6.288, 15.185], [9.627, 3.994, 17.256], [10.549, 5.7, 22.765], [2.492, 5.706, 22.804], [8.06, 3.957, 20.996], [1.604, 2.041, 16.394], [1.344, 0.45, 22.384], [4.002, 4.202, 13.86], [10.586, 3.949, 20.807], [2.493, 9.199, 22.804], [0.322, 7.147, 14.407], [5.294, 5.712, 22.746], [10.311, 0.456, 18.659], [3.924, 9.204, 21.269], [0.512, 3.843, 18.728], [3.022, 5.685, 17.396], [6.646, 9.232, 19.152], [5.295, 2.211, 22.747], [9.381, 8.998, 19.115], [10.586, 7.451, 20.808], [5.335, 7.456, 20.787], [1.343, 1.921, 18.516], [9.438, 2.258, 19.178], [9.177, 5.707, 21.292], [1.526, 5.656, 18.882], [9.176, 2.207, 21.291], [1.344, 7.452, 22.386], [8.062, 7.459, 20.996], [6.585, 0.46, 22.379], [5.294, 9.209, 22.743], [5.914, 0.619, 18.749], [1.346, 3.951, 22.386], [2.806, 0.452, 20.986], [5.334, 3.955, 20.791], [10.268, 1.234, 16.686], [1.972, 3.922, 17.188], [6.884, 2.402, 18.509], [6.586, 3.958, 22.379], [9.47, 5.781, 19.174], [7.491, 7.768, 17.345], [7.734, 5.709, 22.809], [4.467, 2.191, 19.117], [2.808, 3.955, 20.989], [10.549, 9.208, 22.763], [9.069, 6.722, 13.061], [6.8, 5.647, 18.734], [2.496, 2.201, 22.804], [4.022, 9.229, 19.012], [6.586, 7.459, 22.376], [4.239, 5.721, 19.086], [8.197, 10.794, 17.92], [5.785, 7.439, 18.697], [8.392, 5.686, 17.416], [1.302, 9.428, 18.95], [3.926, 2.204, 21.272], [7.737, 2.211, 22.814], [8.058, 0.461, 20.997], [5.528, 3.932, 18.621], [7.734, 9.21, 22.81], [3.924, 5.706, 21.271], [8.403, 2.283, 17.127], [2.806, 7.454, 20.984], [9.176, 9.21, 21.29], [10.09, 6.995, 17.03], [4.554, 4.316, 16.875], [5.497, 10.712, 16.843], [5.333, 0.457, 20.79], [10.554, 2.201, 22.76], [10.584, 0.448, 20.805], [0.454, 7.407, 18.769], [5.712, 3.975, 15.126], [3.873, 5.678, 14.253], [7.411, 1.576, 15.546], [7.157, 4.134, 16.618], [9.028, 10.613, 11.807], [7.1, 9.73, 12.18], [10.626, 6.508, 11.856], [2.567, 10.09, 15.357], [9.871, 6.906, 15.577], [4.113, 3.507, 12.519], [2.299, 7.678, 17.63], [5.425, 6.024, 14.615], [4.906, 7.349, 16.918], [2.561, 1.042, 14.839], [6.069, 9.998, 14.407], [3.689, 1.611, 14.008], [2.76, 6.208, 15.32], [6.407, 7.827, 15.356], [8.005, 9.233, 18.328]]}, "run_times": ["melt and quench of 2 cells with the learned potential PET-MAD, 64 runs (162 atoms): 1,854 to 4,591 s each on 4 vCPUs (AMD EPYC, Intel Xeon).", "r²SCAN relaxation, 128 runs (162 atoms): 320 to 6,192 s each on 16 vCPUs (AMD EPYC, Intel Xeon).", "HSE06 single point, 4 runs (162 atoms): 455 to 1,738 s each on 16 vCPUs (AMD EPYC, Intel Xeon)."]}